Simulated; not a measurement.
{"formula": "Cr2ReO6", "space_group": "P4_2/mnm", "property": "band gap", "method": {"name": "HSE06, without phonons or spin–orbit coupling", "program": "dft", "known_error": "In our tests on 44 magnetic insulators of 3d metals, HSE06 missed the measured gap, mostly an edge of absorption, by 0.7 eV on average, and was usually too wide."}, "notes": ["The least direct gap is taken within one spin.", "Spin–orbit coupling, which is left out, may change this gap.", "An atomic sphere holds only a third to three quarters of a 4d or 5d ion's spin.", "The remaining notes are on the crystal's structure and ground state.", "The magnetic orders were compared without spin–orbit coupling, which is strong on Re, and can change which is lowest.", "r²SCAN+U can choose the wrong magnetic order, or give one to a crystal that really has none."], "caution": "Some of these results are doubtful; see the notes after them.", "values": {"band_gap_eV": 1.37, "gap_type": "indirect", "valence_top_at": "R", "conduction_bottom_at": "M", "least_direct_gap_eV": 1.82, "least_direct_gap_at": "A", "band_gap_with_spin_orbit_eV": null, "sizes_of_the_largest_moments_within_atomic_spheres_μB": {"Cr": 2.46, "Re": 0.56}}, "measured": ["Measured: ordered moment 1.63 μB (for Cr, 2 K, neutron powder diffraction).", "Measured: ordered moment 0.26 μB (for Re, 2 K, neutron powder diffraction)."], "structure": {"cell": {"a": 4.526, "c": 9.027}, "sites": [["Cr", "4e", 0, 0, 0.3339], ["Re", "2a", 0, 0, 0], ["O", "4f", 0.2964, 0.2964, 0], ["O", "8j", 0.3071, 0.3071, 0.3365]], "relaxed_in": "r²SCAN+U (U = 1 eV on Cr)", "starting_structure": "a measured one from the Crystallography Open Database"}, "ground_state": {"method": "r²SCAN+U", "program": "dft", "energy_above_hull_meV_per_atom": 11, "band_gap_eV": 0.34, "band_gap_with_spin_orbit_eV": 0.33, "magnetic_order": "ferromagnetic"}, "notes_on_the_results": {"notes": ["Both edges belong to the majority spin.", "HSE06 can hold up moments and open a false gap in a compound of a 4d or 5d metal that is really a metal, as many ruthenates and molybdates are.", "HSE06 with spin–orbit coupling isn't set up here for magnets. The change that the coupling makes in r²SCAN+U would leave a gap of 1.37 eV, but what it does to this partly filled shell there needn't hold in HSE06.", "The remaining notes are on the crystal's structure and ground state.", "The gap depends on the magnetic order: on the k-points of the final runs in r²SCAN+U, an order with opposed spins at +6.5 meV per Cr or Re atom has a gap about 0.4 eV wider than the given order's."]}, "run_times": {"this_property": ["HSE06 single point with band energies (18 atoms, 75 k-points, bands at 5 k-points, spin-polarised): 44 s on 16 vCPUs (AMD EPYC)."]}}